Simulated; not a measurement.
{"material": "Hf₅Sn₃ on SiGe(001)", "family": "metallic compounds on silicon and germanium", "design": {"semiconductor": "SiGe", "face": "(001)", "contact": "Hf5Sn3"}, "name": "Hf₅Sn₃ on SiGe(001)", "semiconductor": "SiGe", "semiconductor_face": "(001)", "contact": "Hf5Sn3", "contact_structure": "relaxed from COD 1523285", "contact_space_group": "P6_3/mcm", "spin": "none, so any magnetic order is left out", "terminating_element": null, "segregated_element": null, "method": "Periodic cells of alternating semiconductor and contact, each with two interfaces and its own orientation of the contact, which takes the strain. The learned potential PET-MAD chose each cell's endings and arrangement. Our DFT code then relaxed all but the semiconductor's middle in r²SCAN (PAW, 480 eV). A barrier joins r²SCAN's Fermi level to the bulk's HSE06 band edges through the electrostatic potential in that middle, with spin–orbit coupling in the valence edge. It and the interface energy are means of the cell's two interfaces. The interface energy is against the bulk semiconductor and the strained contact, whose strain energy is the learned potential's, at the chemical potentials given, which are in the middle of any range that is left free, and against the pure element for any added atoms. That with no reservoir has each cell at the potentials that favour it least, of those that the two crystals allow. A relaxation has settled once its forces are under 0.12 eV/Å and the next step promises under 0.03 eV, or once they are under 0.35 eV/Å and two steps have gained under 0.03 eV.", "check_against_measurements": {"summary": "This method failed its comparison with measurements on such contacts. Against published barriers of 12 compound contacts on Si and Ge, half of them sputtered nitrides and most with one reading, it was 0.30 eV off (root mean square). The difference between two contacts was 0.36 eV off, which is worse than the 0.26 eV of predicting none, and had the right sign in only 7 of 18 pairs that differ by 0.2 eV or more. Three of the nitrides, including the worst miss, had an amorphous layer at the interface, which the calculation lacks, but it fails without them too. SiGe and interface energies are unchecked. So these values are this method's, and aren't known to be a real contact's.", "properties": {}}, "notes": ["every interface is clean and at 0 K; the search lets the outer 3 to 4 Å of each crystal mix, which for a reactive metal can take up most or all of the contact, as that may be only 11 Å thick", "the search is short and can miss the lowest arrangement, and the barriers have no image lowering or band bending", "the k-mesh is shifted to leave out the zone's centre, so states at a band's very edge aren't sampled; a negative barrier means that the Fermi level lies in the band, and its size is rough", "VASP supplied the band edges' small steps from the k-mesh to the true extrema, and the spin–orbit shift", "SiGe is an ordered crystal, which stands for the alloy with equal parts"], "caution": "Some of these results are doubtful; see the notes after them.", "electron_barrier_eV": 0.56, "hole_barrier_eV": 0.47, "hse06_band_gap_eV": 1.03, "interface_energy_J_per_m2": 0.41, "interface_energy_with_no_reservoir_J_per_m2": 0.85, "values_are": "means over the cells", "cells_without_a_result": 0, "barrier_standard_error_eV": 0.1, "barrier_standard_error_is": "from the 0.14 eV by which such a contact's cells usually scatter", "chemical_potentials_against_the_elements_eV": {"Si": 0.01, "Ge": 0.01, "Hf": -0.38, "Sn": -0.65}, "cells": [{"contact_face": "(10-10)", "contact_strains_percent": [-1.1, -2.8], "area_angstrom2": 92.2, "formula": "Ge49Hf41Si52Sn16", "electron_barrier_eV": 0.52, "hole_barrier_eV": 0.52, "interface_energy_J_per_m2": 0.41, "depth_of_the_deepest_atom_whose_bonding_differs_from_the_bulks_angstrom": 4.2, "k_mesh": [6, 2, 1], "largest_force_eV_per_angstrom": 0.105, "relaxation_settled": true, "thickest_mixed_layer_angstrom": 1.9, "contact_atoms": 57, "contact_atoms_over_3.6_angstrom_from_the_semiconductors": 32, "structure_from_the_learned_potential": {"lattice_angstrom": [[3.921, 3.921, 0.0], [-11.762, 11.762, 0.0], [2.829, -3.229, 35.943]], "species": ["Hf", "Hf", "Hf", "Sn", "Hf", "Sn", "Sn", "Sn", "Hf", "Hf", "Hf", "Hf", "Hf", "Hf", "Si", "Si", "Hf", "Si", "Hf", "Si", "Ge", "Ge", "Ge", "Ge", "Ge", "Ge", "Ge", "Si", "Si", "Si", "Si", "Si", "Si", "Ge", "Ge", "Ge", "Ge", "Ge", "Ge", "Si", "Si", "Si", "Si", "Si", "Si", "Ge", "Ge", "Ge", "Ge", "Ge", "Ge", "Si", "Si", "Si", "Si", "Si", "Si", "Ge", "Ge", "Ge", "Ge", "Ge", "Ge", "Si", "Si", "Si", "Si", "Si", "Si", "Ge", "Ge", "Ge", "Ge", "Ge", "Ge", "Si", "Si", "Si", "Si", "Si", "Si", "Ge", "Ge", "Ge", "Ge", "Ge", "Ge", "Si", "Si", "Si", "Si", "Si", "Si", "Ge", "Ge", "Ge", "Ge", "Ge", "Ge", "Si", "Si", "Si", "Si", "Si", "Si", "Ge", "Ge", "Ge", "Ge", "Hf", "Ge", "Si", "Ge", "Si", "Hf", "Si", "Si", "Si", "Hf", "Hf", "Hf", "Si", "Hf", "Hf", "Hf", "Hf", "Sn", "Sn", "Sn", "Sn", "Hf", "Hf", "Hf", "Hf", "Hf", "Hf", "Hf", "Hf", "Hf", "Hf", "Hf", "Hf", "Sn", "Sn", "Sn", "Sn", "Sn", "Sn", "Sn", "Sn", "Hf", "Hf", "Hf", "Hf", "Hf", "Hf", "Hf", "Hf"], "cartesian_positions_angstrom": [[-10.049, 12.408, -14.97], [0.774, 5.552, -14.995], [-4.243, 6.624, -14.943], [-2.043, 4.462, -14.91], [-5.013, 11.242, -14.886], [-1.377, 7.672, -14.878], [-7.206, 13.51, -14.811], [-7.928, 10.215, -14.808], [-0.268, 2.648, -13.385], [-3.036, 9.274, -13.061], [-6.425, 8.667, -12.864], [3.078, 3.387, -12.834], [-3.596, 3.978, -12.467], [-7.562, 11.861, -12.417], [0.995, 5.027, -12.452], [-10.131, 12.695, -12.38], [-1.768, 6.062, -12.401], [-4.504, 6.838, -12.311], [-9.581, 9.952, -12.229], [-4.884, 11.16, -12.222], [-0.981, 3.818, -11.086], [-0.099, 1.485, -10.554], [-3.908, 9.537, -10.524], [-7.599, 9.855, -10.48], [-7.872, 13.941, -10.487], [-3.964, 5.484, -10.25], [0.004, 6.295, -10.239], [-9.724, 9.818, -9.191], [-9.824, 13.672, -9.124], [-2.024, 9.819, -8.999], [-5.782, 9.753, -9.032], [-2.007, 5.967, -8.942], [-1.944, 1.944, -8.979], [-5.855, 11.785, -7.723], [-9.757, 11.737, -7.696], [1.913, 3.853, -7.648], [-5.885, 7.839, -7.598], [-1.931, 3.937, -7.608], [-2.008, 7.907, -7.556], [-7.865, 7.852, -6.253], [-7.813, 11.764, -6.282], [0.004, 7.848, -6.24], [-3.949, 7.843, -6.2], [0.012, -0.016, -6.292], [0.004, 3.919, -6.218], [-7.841, 9.802, -4.852], [-7.841, 13.722, -4.852], [-3.921, 5.881, -4.852], [-3.921, 9.802, -4.852], [0.0, 1.96, -4.852], [0.0, 5.881, -4.852], [-5.881, 5.881, -3.465], [-5.881, 9.802, -3.465], [1.96, 5.881, -3.465], [-1.96, 5.881, -3.465], [-9.802, 9.802, -3.465], [1.96, 1.96, -3.465], [-5.881, 7.841, -2.079], [-5.881, 11.762, -2.079], [-1.96, 3.921, -2.079], [-1.96, 7.841, -2.079], [-9.802, 11.762, -2.079], [1.96, 3.921, -2.079], [0.0, 7.841, -0.693], [-3.921, 7.841, -0.693], [0.0, 0.0, -0.693], [0.0, 3.921, -0.693], [-3.921, 11.762, -0.693], [-7.841, 11.762, -0.693], [-3.921, 5.881, 0.693], [-3.921, 9.802, 0.693], [0.0, 1.96, 0.693], [0.0, 5.881, 0.693], [-7.841, 9.802, 0.693], [-7.841, 13.722, 0.693], [1.96, 5.881, 2.079], [-1.96, 5.881, 2.079], [-9.802, 9.802, 2.079], [1.96, 1.96, 2.079], [-5.881, 5.881, 2.079], [-5.881, 9.802, 2.079], [-1.96, 3.921, 3.465], [-1.96, 7.841, 3.465], [-9.802, 11.762, 3.465], [1.96, 3.921, 3.465], [-5.881, 7.841, 3.465], [-5.881, 11.762, 3.465], [0.0, 0.0, 4.852], [0.0, 3.921, 4.852], [-3.921, 11.762, 4.852], [-7.841, 11.762, 4.852], [0.0, 7.841, 4.852], [-3.921, 7.841, 4.852], [-0.071, 1.938, 6.22], [-0.014, 5.87, 6.31], [-7.843, 9.817, 6.154], [-7.941, 13.74, 6.211], [-3.829, 5.877, 6.289], [-3.889, 9.786, 6.278], [1.845, 1.951, 7.615], [-6.013, 9.985, 7.663], [-1.868, 9.872, 7.698], [1.964, 5.81, 7.709], [-9.824, 9.94, 7.433], [-1.919, 5.825, 7.847], [-5.871, 12.01, 8.898], [-9.512, 11.769, 8.935], [-1.872, 3.722, 9.176], [1.886, 3.803, 9.128], [-4.631, 8.374, 9.205], [-1.802, 7.936, 9.183], [-7.753, 14.614, 9.813], [-6.931, 6.779, 9.775], [-7.22, 9.276, 9.794], [-1.893, 5.774, 10.937], [0.859, 5.117, 11.044], [-4.619, 6.433, 11.107], [-10.618, 12.478, 11.221], [-9.57, 9.635, 11.181], [-7.736, 11.737, 11.085], [-3.83, 3.794, 11.176], [-5.208, 10.496, 11.222], [-0.616, 2.716, 11.56], [-3.124, 8.826, 11.8], [2.675, 3.273, 12.056], [-6.434, 8.213, 12.171], [-2.159, 4.132, 13.577], [-1.494, 7.279, 13.608], [-7.332, 13.26, 13.65], [-8.065, 10.067, 13.674], [0.7, 5.166, 13.688], [-10.184, 12.191, 13.776], [-4.366, 6.239, 13.734], [-5.198, 11.086, 13.775], [-0.589, 2.542, 15.433], [-6.473, 8.46, 15.505], [2.83, 3.082, 15.462], [-3.064, 8.932, 15.455], [-7.693, 11.64, 16.112], [-1.834, 5.733, 16.063], [-9.654, 9.684, 16.118], [-3.798, 3.782, 16.047], [-10.47, 12.46, 16.616], [-4.603, 6.556, 16.613], [0.942, 4.94, 16.572], [-4.922, 10.82, 16.66], [-7.866, 13.78, 18.109], [-1.997, 7.861, 18.121], [-1.66, 3.623, 18.096], [-7.523, 9.493, 18.132], [-0.854, 0.869, 18.613], [-6.709, 6.712, 18.672], [1.112, 2.837, 18.608], [-4.757, 8.662, 18.688], [-9.387, 11.39, 19.226], [-3.534, 5.468, 19.241], [-0.114, 6.004, 19.223], [-6.019, 11.903, 19.329]]}, "structure_relaxed_in_r2scan": {"lattice_angstrom": [[3.921, 3.921, 0.0], [-11.762, 11.762, 0.0], [2.928, -3.196, 35.917]], "species": ["Hf", "Hf", "Hf", "Sn", "Hf", "Sn", "Sn", "Sn", "Hf", "Hf", "Hf", "Hf", "Hf", "Hf", "Si", "Si", "Hf", "Si", "Hf", "Si", "Ge", "Ge", "Ge", "Ge", "Ge", "Ge", "Ge", "Si", "Si", "Si", "Si", "Si", "Si", "Ge", "Ge", "Ge", "Ge", "Ge", "Ge", "Si", "Si", "Si", "Si", "Si", "Si", "Ge", "Ge", "Ge", "Ge", "Ge", "Ge", "Si", "Si", "Si", "Si", "Si", "Si", "Ge", "Ge", "Ge", "Ge", "Ge", "Ge", "Si", "Si", "Si", "Si", "Si", "Si", "Ge", "Ge", "Ge", "Ge", "Ge", "Ge", "Si", "Si", "Si", "Si", "Si", "Si", "Ge", "Ge", "Ge", "Ge", "Ge", "Ge", "Si", "Si", "Si", "Si", "Si", "Si", "Ge", "Ge", "Ge", "Ge", "Ge", "Ge", "Si", "Si", "Si", "Si", "Si", "Si", "Ge", "Ge", "Ge", "Ge", "Hf", "Ge", "Si", "Ge", "Si", "Hf", "Si", "Si", "Si", "Hf", "Hf", "Hf", "Si", "Hf", "Hf", "Hf", "Hf", "Sn", "Sn", "Sn", "Sn", "Hf", "Hf", "Hf", "Hf", "Hf", "Hf", "Hf", "Hf", "Hf", "Hf", "Hf", "Hf", "Sn", "Sn", "Sn", "Sn", "Sn", "Sn", "Sn", "Sn", "Hf", "Hf", "Hf", "Hf", "Hf", "Hf", "Hf", "Hf"], "cartesian_positions_angstrom": [[-10.26, 12.366, -15.007], [0.726, 5.434, -14.99], [-4.335, 6.532, -14.974], [-2.145, 4.38, -14.864], [-5.141, 11.202, -14.902], [-1.463, 7.566, -14.861], [-7.363, 13.461, -14.771], [-8.04, 10.165, -14.775], [-0.344, 2.586, -13.341], [-3.204, 9.25, -13.19], [-6.544, 8.718, -12.673], [2.999, 3.326, -12.675], [-3.742, 3.959, -12.429], [-7.662, 11.796, -12.388], [0.881, 4.99, -12.405], [-10.222, 12.598, -12.394], [-1.874, 6.009, -12.33], [-4.672, 6.786, -12.391], [-9.672, 9.882, -12.236], [-4.984, 11.162, -12.229], [-1.236, 3.705, -11.081], [-0.115, 1.492, -10.54], [-3.833, 9.55, -10.583], [-7.724, 10.119, -10.333], [-7.857, 13.637, -10.383], [-4.035, 5.617, -10.322], [0.068, 6.267, -10.267], [-9.757, 9.801, -9.058], [-9.896, 13.699, -9.081], [-2.031, 9.852, -8.964], [-5.758, 9.716, -9.067], [-2.014, 5.946, -9.027], [-1.966, 1.894, -8.933], [-5.833, 11.731, -7.691], [-9.786, 11.758, -7.645], [1.917, 3.841, -7.597], [-5.875, 7.853, -7.576], [-1.958, 3.93, -7.636], [-1.996, 7.878, -7.602], [-7.845, 7.847, -6.232], [-7.811, 11.759, -6.271], [-0.01, 7.849, -6.242], [-3.927, 7.842, -6.206], [-0.002, -0.014, -6.252], [-0.024, 3.924, -6.219], [-7.841, 9.802, -4.852], [-7.841, 13.722, -4.852], [-3.921, 5.881, -4.852], [-3.921, 9.802, -4.852], [0.0, 1.96, -4.852], [0.0, 5.881, -4.852], [-5.881, 5.881, -3.465], [-5.881, 9.802, -3.465], [1.96, 5.881, -3.465], [-1.96, 5.881, -3.465], [-9.802, 9.802, -3.465], [1.96, 1.96, -3.465], [-5.881, 7.841, -2.079], [-5.881, 11.762, -2.079], [-1.96, 3.921, -2.079], [-1.96, 7.841, -2.079], [-9.802, 11.762, -2.079], [1.96, 3.921, -2.079], [0.0, 7.841, -0.693], [-3.921, 7.841, -0.693], [0.0, 0.0, -0.693], [0.0, 3.921, -0.693], [-3.921, 11.762, -0.693], [-7.841, 11.762, -0.693], [-3.921, 5.881, 0.693], [-3.921, 9.802, 0.693], [0.0, 1.96, 0.693], [0.0, 5.881, 0.693], [-7.841, 9.802, 0.693], [-7.841, 13.722, 0.693], [1.96, 5.881, 2.079], [-1.96, 5.881, 2.079], [-9.802, 9.802, 2.079], [1.96, 1.96, 2.079], [-5.881, 5.881, 2.079], [-5.881, 9.802, 2.079], [-1.96, 3.921, 3.465], [-1.96, 7.841, 3.465], [-9.802, 11.762, 3.465], [1.96, 3.921, 3.465], [-5.881, 7.841, 3.465], [-5.881, 11.762, 3.465], [0.0, 0.0, 4.852], [0.0, 3.921, 4.852], [-3.921, 11.762, 4.852], [-7.841, 11.762, 4.852], [0.0, 7.841, 4.852], [-3.921, 7.841, 4.852], [-0.088, 1.948, 6.189], [-0.008, 5.882, 6.295], [-7.902, 9.812, 6.192], [-7.936, 13.749, 6.245], [-3.843, 5.874, 6.246], [-3.838, 9.784, 6.262], [1.806, 2.018, 7.578], [-5.959, 9.91, 7.556], [-1.853, 9.912, 7.682], [1.976, 5.826, 7.682], [-9.858, 9.972, 7.59], [-1.934, 5.862, 7.762], [-5.934, 11.866, 8.842], [-9.523, 11.915, 8.954], [-1.938, 3.824, 9.075], [1.841, 3.848, 9.138], [-4.505, 8.379, 9.235], [-1.676, 7.937, 9.124], [-7.905, 14.425, 9.796], [-6.877, 6.804, 9.75], [-7.11, 9.343, 9.696], [-1.893, 5.779, 10.983], [0.785, 5.104, 11.044], [-4.556, 6.452, 11.104], [-10.677, 12.418, 11.16], [-9.592, 9.671, 11.002], [-7.724, 11.712, 11.018], [-3.824, 3.797, 11.106], [-5.103, 10.539, 11.133], [-0.738, 2.668, 11.429], [-3.046, 8.88, 11.797], [2.598, 3.283, 12.044], [-6.377, 8.263, 12.077], [-2.193, 4.102, 13.538], [-1.469, 7.251, 13.567], [-7.326, 13.217, 13.56], [-8.109, 10.009, 13.589], [0.683, 5.075, 13.692], [-10.199, 12.179, 13.731], [-4.394, 6.228, 13.75], [-5.202, 10.989, 13.709], [-0.581, 2.483, 15.322], [-6.479, 8.394, 15.433], [2.825, 3.03, 15.424], [-3.086, 8.887, 15.41], [-7.716, 11.596, 16.022], [-1.858, 5.72, 16.016], [-9.678, 9.644, 16.037], [-3.805, 3.747, 16.012], [-10.482, 12.417, 16.603], [-4.621, 6.511, 16.648], [0.922, 4.9, 16.58], [-4.946, 10.784, 16.631], [-7.883, 13.721, 18.056], [-2.015, 7.836, 18.09], [-1.656, 3.579, 18.035], [-7.544, 9.454, 18.048], [-0.862, 0.814, 18.616], [-6.737, 6.683, 18.695], [1.104, 2.783, 18.613], [-4.788, 8.642, 18.702], [-9.407, 11.328, 19.224], [-3.511, 5.409, 19.304], [-0.129, 5.979, 19.257], [-6.043, 11.855, 19.324]]}}, {"contact_face": "(10-10)", "contact_strains_percent": [3.1, -6.7], "area_angstrom2": 92.2, "formula": "Ge49Hf55Si48Sn26", "electron_barrier_eV": 0.61, "hole_barrier_eV": 0.43, "interface_energy_J_per_m2": 0.4, "depth_of_the_deepest_atom_whose_bonding_differs_from_the_bulks_angstrom": 4.3, "k_mesh": [4, 2, 1], "largest_force_eV_per_angstrom": 0.04, "relaxation_settled": true, "thickest_mixed_layer_angstrom": 2.1, "contact_atoms": 81, "contact_atoms_over_3.6_angstrom_from_the_semiconductors": 53, "structure_from_the_learned_potential": {"lattice_angstrom": [[7.841, 0.0, 0.0], [0.0, 11.762, 0.0], [-4.059, 3.857, 40.499]], "species": ["Sn", "Sn", "Sn", "Sn", "Hf", "Hf", "Hf", "Hf", "Hf", "Hf", "Hf", "Hf", "Ge", "Hf", "Ge", "Hf", "Hf", "Hf", "Ge", "Sn", "Sn", "Ge", "Ge", "Ge", "Ge", "Hf", "Si", "Si", "Si", "Si", "Si", "Si", "Ge", "Ge", "Ge", "Ge", "Ge", "Ge", "Si", "Si", "Si", "Si", "Si", "Si", "Ge", "Ge", "Ge", "Ge", "Ge", "Ge", "Si", "Si", "Si", "Si", "Si", "Si", "Ge", "Ge", "Ge", "Ge", "Ge", "Ge", "Si", "Si", "Si", "Si", "Si", "Si", "Ge", "Ge", "Ge", "Ge", "Ge", "Ge", "Si", "Si", "Si", "Si", "Si", "Si", "Ge", "Ge", "Ge", "Ge", "Ge", "Ge", "Si", "Si", "Si", "Si", "Si", "Si", "Ge", "Ge", "Ge", "Ge", "Ge", "Ge", "Si", "Ge", "Si", "Si", "Si", "Si", "Si", "Hf", "Ge", "Hf", "Ge", "Ge", "Ge", "Si", "Si", "Ge", "Hf", "Si", "Si", "Si", "Si", "Hf", "Hf", "Hf", "Hf", "Hf", "Hf", "Hf", "Sn", "Sn", "Sn", "Hf", "Sn", "Hf", "Hf", "Hf", "Hf", "Hf", "Hf", "Hf", "Hf", "Hf", "Hf", "Hf", "Sn", "Sn", "Sn", "Sn", "Sn", "Sn", "Sn", "Sn", "Hf", "Hf", "Hf", "Hf", "Hf", "Hf", "Hf", "Hf", "Sn", "Sn", "Hf", "Hf", "Sn", "Sn", "Hf", "Hf", "Hf", "Hf", "Hf", "Hf", "Hf", "Hf", "Hf", "Hf", "Sn", "Sn", "Sn", "Sn"], "cartesian_positions_angstrom": [[6.058, 1.696, -14.621], [6.094, 7.536, -14.595], [3.004, 10.476, -14.569], [3.038, 4.583, -14.51], [0.635, 0.208, -14.02], [0.629, 9.014, -14.019], [0.639, 6.051, -13.92], [0.64, 3.123, -13.891], [5.586, 10.538, -13.593], [5.638, 4.62, -13.536], [3.557, 7.516, -13.437], [3.497, 1.652, -13.414], [7.513, 10.696, -11.831], [6.321, 1.586, -11.773], [1.531, 7.513, -11.754], [6.715, 7.5, -11.722], [2.318, 10.202, -11.638], [2.458, 4.84, -11.558], [4.765, 9.229, -11.434], [1.369, 1.537, -11.373], [7.472, 4.34, -11.341], [4.79, 5.818, -11.235], [4.322, 11.816, -11.169], [4.112, 2.863, -10.677], [7.708, 9.275, -9.838], [3.514, 7.668, -9.783], [1.452, 5.827, -9.056], [6.005, 2.059, -9.185], [6.841, 6.01, -9.142], [5.529, 9.79, -8.98], [2.35, 2.0, -9.01], [1.994, 9.794, -8.935], [6.04, 4.021, -7.776], [1.988, 3.942, -7.628], [5.759, 0.097, -7.689], [5.83, 7.775, -7.66], [1.978, 0.044, -7.615], [1.915, 7.788, -7.522], [3.897, 0.012, -6.206], [4.027, 3.963, -6.326], [3.922, 7.804, -6.208], [-0.06, 0.015, -6.3], [0.038, 3.902, -6.236], [-0.075, 7.847, -6.219], [3.921, 1.96, -4.852], [3.921, 5.881, -4.852], [3.921, 9.802, -4.852], [0.0, 1.96, -4.852], [0.0, 5.881, -4.852], [0.0, 9.802, -4.852], [5.881, 9.802, -3.465], [5.881, 1.96, -3.465], [5.881, 5.881, -3.465], [1.96, 9.802, -3.465], [1.96, 1.96, -3.465], [1.96, 5.881, -3.465], [5.881, 0.0, -2.079], [5.881, 3.921, -2.079], [5.881, 7.841, -2.079], [1.96, 0.0, -2.079], [1.96, 3.921, -2.079], [1.96, 7.841, -2.079], [0.0, 7.841, -0.693], [0.0, 0.0, -0.693], [0.0, 3.921, -0.693], [3.921, 7.841, -0.693], [3.921, 0.0, -0.693], [3.921, 3.921, -0.693], [0.0, 9.802, 0.693], [0.0, 1.96, 0.693], [0.0, 5.881, 0.693], [3.921, 9.802, 0.693], [3.921, 1.96, 0.693], [3.921, 5.881, 0.693], [1.96, 5.881, 2.079], [1.96, 9.802, 2.079], [1.96, 1.96, 2.079], [5.881, 5.881, 2.079], [5.881, 9.802, 2.079], [5.881, 1.96, 2.079], [1.96, 7.841, 3.465], [1.96, 0.0, 3.465], [1.96, 3.921, 3.465], [5.881, 7.841, 3.465], [5.881, 0.0, 3.465], [5.881, 3.921, 3.465], [3.921, 3.921, 4.852], [3.921, 7.841, 4.852], [3.921, 0.0, 4.852], [7.841, 3.921, 4.852], [7.841, 7.841, 4.852], [7.841, 0.0, 4.852], [3.81, 5.836, 6.395], [4.109, 9.843, 6.143], [3.85, 1.924, 6.262], [7.818, 5.83, 6.32], [7.961, 9.84, 6.213], [7.815, 1.965, 6.222], [2.216, 10.037, 7.486], [1.948, 7.678, 7.726], [1.862, 2.372, 7.614], [1.862, 4.82, 7.765], [5.846, 1.694, 7.598], [5.976, 9.964, 7.645], [5.842, 6.076, 7.712], [0.483, 9.901, 9.351], [5.817, 8.108, 9.051], [0.324, 6.621, 9.509], [5.886, -0.08, 9.279], [5.15, 2.932, 9.411], [1.23, 1.007, 9.625], [2.635, 8.086, 10.02], [5.894, 5.164, 9.872], [1.633, 4.178, 10.153], [4.388, 9.921, 11.192], [6.851, 8.723, 11.328], [2.041, 11.246, 11.366], [6.635, 2.448, 11.338], [2.17, 6.15, 11.457], [4.271, 1.08, 11.38], [4.698, 7.044, 11.449], [4.103, 4.098, 11.538], [-0.593, 11.489, 11.813], [-0.302, 5.05, 12.086], [1.363, 2.236, 12.108], [1.384, 8.644, 12.309], [5.181, 11.351, 13.836], [3.728, 8.508, 13.879], [5.288, 5.516, 13.895], [6.647, 8.488, 13.987], [3.593, 2.521, 13.921], [6.575, 2.501, 13.974], [2.178, 11.407, 14.007], [2.275, 5.597, 14.053], [1.54, 2.577, 15.832], [1.579, 8.451, 15.754], [-0.578, 11.394, 15.81], [-0.515, 5.492, 15.834], [4.43, 1.088, 16.351], [4.442, 6.982, 16.338], [4.426, 4.037, 16.343], [4.446, 9.926, 16.365], [2.007, 11.388, 16.895], [2.037, 5.519, 16.934], [6.827, 2.57, 16.894], [6.863, 8.443, 16.894], [2.934, 2.572, 18.463], [2.93, 8.446, 18.461], [5.919, 11.398, 18.488], [5.918, 5.51, 18.472], [0.502, 4.038, 18.955], [0.505, 9.925, 18.957], [0.507, 1.102, 18.956], [0.504, 6.981, 18.971], [5.485, 2.571, 19.56], [5.489, 8.451, 19.552], [3.358, 11.385, 19.562], [3.371, 5.509, 19.588], [-0.211, 2.569, 21.414], [-0.212, 8.469, 21.415], [2.781, 2.572, 21.401], [2.791, 8.449, 21.427], [1.219, 11.39, 21.424], [1.209, 5.507, 21.419], [6.066, 11.397, 21.441], [6.063, 5.525, 21.428], [5.48, 2.564, 23.248], [5.494, 8.468, 23.268], [3.386, 11.394, 23.246], [3.372, 5.519, 23.232], [0.497, 1.104, 23.88], [0.489, 7.002, 23.864], [0.477, 4.044, 23.878], [0.501, 9.917, 23.9], [5.919, 11.379, 24.409], [5.905, 5.543, 24.389], [2.934, 2.59, 24.33], [2.956, 8.447, 24.382]]}, "structure_relaxed_in_r2scan": {"lattice_angstrom": [[7.841, 0.0, 0.0], [0.0, 11.762, 0.0], [-4.017, 3.885, 40.565]], "species": ["Sn", "Sn", "Sn", "Sn", "Hf", "Hf", "Hf", "Hf", "Hf", "Hf", "Hf", "Hf", "Ge", "Hf", "Ge", "Hf", "Hf", "Hf", "Ge", "Sn", "Sn", "Ge", "Ge", "Ge", "Ge", "Hf", "Si", "Si", "Si", "Si", "Si", "Si", "Ge", "Ge", "Ge", "Ge", "Ge", "Ge", "Si", "Si", "Si", "Si", "Si", "Si", "Ge", "Ge", "Ge", "Ge", "Ge", "Ge", "Si", "Si", "Si", "Si", "Si", "Si", "Ge", "Ge", "Ge", "Ge", "Ge", "Ge", "Si", "Si", "Si", "Si", "Si", "Si", "Ge", "Ge", "Ge", "Ge", "Ge", "Ge", "Si", "Si", "Si", "Si", "Si", "Si", "Ge", "Ge", "Ge", "Ge", "Ge", "Ge", "Si", "Si", "Si", "Si", "Si", "Si", "Ge", "Ge", "Ge", "Ge", "Ge", "Ge", "Si", "Ge", "Si", "Si", "Si", "Si", "Si", "Hf", "Ge", "Hf", "Ge", "Ge", "Ge", "Si", "Si", "Ge", "Hf", "Si", "Si", "Si", "Si", "Hf", "Hf", "Hf", "Hf", "Hf", "Hf", "Hf", "Sn", "Sn", "Sn", "Hf", "Sn", "Hf", "Hf", "Hf", "Hf", "Hf", "Hf", "Hf", "Hf", "Hf", "Hf", "Hf", "Sn", "Sn", "Sn", "Sn", "Sn", "Sn", "Sn", "Sn", "Hf", "Hf", "Hf", "Hf", "Hf", "Hf", "Hf", "Hf", "Sn", "Sn", "Hf", "Hf", "Sn", "Sn", "Hf", "Hf", "Hf", "Hf", "Hf", "Hf", "Hf", "Hf", "Hf", "Hf", "Sn", "Sn", "Sn", "Sn"], "cartesian_positions_angstrom": [[6.04, 1.647, -14.664], [6.061, 7.507, -14.613], [2.979, 10.47, -14.606], [3.011, 4.557, -14.532], [0.62, 0.192, -13.979], [0.606, 8.988, -14.035], [0.607, 6.012, -13.903], [0.615, 3.098, -13.891], [5.537, 10.496, -13.592], [5.57, 4.533, -13.484], [3.541, 7.556, -13.432], [3.506, 1.592, -13.423], [7.461, 10.583, -11.882], [6.329, 1.591, -11.81], [1.518, 7.494, -11.77], [6.669, 7.492, -11.739], [2.271, 10.206, -11.639], [2.402, 4.804, -11.55], [4.736, 9.246, -11.384], [1.38, 1.583, -11.402], [7.447, 4.398, -11.352], [4.737, 5.819, -11.259], [4.318, 11.816, -11.105], [4.157, 2.853, -10.736], [7.712, 9.291, -9.822], [3.463, 7.621, -9.797], [1.446, 5.79, -9.023], [6.088, 2.024, -9.212], [6.853, 6.016, -9.13], [5.589, 9.854, -8.973], [2.385, 1.972, -9.044], [2.013, 9.796, -8.916], [6.049, 4.005, -7.801], [2.004, 3.9, -7.625], [5.779, 0.135, -7.661], [5.818, 7.781, -7.68], [1.976, 0.047, -7.61], [1.89, 7.766, -7.514], [3.902, 0.017, -6.202], [4.037, 3.952, -6.325], [3.91, 7.806, -6.207], [-0.049, 0.012, -6.278], [0.04, 3.896, -6.242], [-0.094, 7.851, -6.207], [3.921, 1.96, -4.852], [3.921, 5.881, -4.852], [3.921, 9.802, -4.852], [0.0, 1.96, -4.852], [0.0, 5.881, -4.852], [0.0, 9.802, -4.852], [5.881, 9.802, -3.465], [5.881, 1.96, -3.465], [5.881, 5.881, -3.465], [1.96, 9.802, -3.465], [1.96, 1.96, -3.465], [1.96, 5.881, -3.465], [5.881, 0.0, -2.079], [5.881, 3.921, -2.079], [5.881, 7.841, -2.079], [1.96, 0.0, -2.079], [1.96, 3.921, -2.079], [1.96, 7.841, -2.079], [0.0, 7.841, -0.693], [0.0, 0.0, -0.693], [0.0, 3.921, -0.693], [3.921, 7.841, -0.693], [3.921, 0.0, -0.693], [3.921, 3.921, -0.693], [0.0, 9.802, 0.693], [0.0, 1.96, 0.693], [0.0, 5.881, 0.693], [3.921, 9.802, 0.693], [3.921, 1.96, 0.693], [3.921, 5.881, 0.693], [1.96, 5.881, 2.079], [1.96, 9.802, 2.079], [1.96, 1.96, 2.079], [5.881, 5.881, 2.079], [5.881, 9.802, 2.079], [5.881, 1.96, 2.079], [1.96, 7.841, 3.465], [1.96, 0.0, 3.465], [1.96, 3.921, 3.465], [5.881, 7.841, 3.465], [5.881, 0.0, 3.465], [5.881, 3.921, 3.465], [3.921, 3.921, 4.852], [3.921, 7.841, 4.852], [3.921, 0.0, 4.852], [7.841, 3.921, 4.852], [7.841, 7.841, 4.852], [7.841, 0.0, 4.852], [3.805, 5.828, 6.401], [4.056, 9.835, 6.148], [3.879, 1.926, 6.253], [7.838, 5.826, 6.319], [7.892, 9.842, 6.223], [7.812, 1.966, 6.221], [2.147, 10.21, 7.45], [1.928, 7.829, 7.813], [1.89, 2.374, 7.572], [1.869, 4.834, 7.736], [5.859, 1.729, 7.615], [5.908, 9.977, 7.654], [5.868, 6.097, 7.706], [0.482, 9.961, 9.37], [5.83, 8.119, 9.052], [0.298, 6.698, 9.538], [5.859, -0.059, 9.277], [5.142, 2.962, 9.438], [1.357, 1.112, 9.668], [2.613, 8.127, 10.09], [5.861, 5.224, 9.889], [1.59, 4.239, 10.151], [4.346, 9.954, 11.207], [6.808, 8.821, 11.336], [2.012, 11.256, 11.388], [6.604, 2.48, 11.389], [2.14, 6.205, 11.471], [4.227, 1.119, 11.368], [4.705, 7.079, 11.45], [4.026, 4.148, 11.503], [-0.618, 11.552, 11.765], [-0.296, 5.113, 12.087], [1.342, 2.267, 12.109], [1.321, 8.697, 12.333], [5.188, 11.353, 13.815], [3.681, 8.492, 13.873], [5.263, 5.512, 13.881], [6.602, 8.478, 14.012], [3.567, 2.549, 13.904], [6.551, 2.471, 14.029], [2.201, 11.417, 14.014], [2.251, 5.582, 14.054], [1.536, 2.624, 15.837], [1.579, 8.455, 15.807], [-0.554, 11.4, 15.754], [-0.519, 5.495, 15.821], [4.439, 1.095, 16.326], [4.448, 6.986, 16.334], [4.426, 4.035, 16.333], [4.454, 9.929, 16.339], [2.009, 11.398, 16.913], [2.033, 5.534, 16.951], [6.834, 2.572, 16.931], [6.861, 8.449, 16.929], [2.942, 2.569, 18.481], [2.94, 8.455, 18.48], [5.946, 11.4, 18.483], [5.937, 5.507, 18.485], [0.518, 4.041, 18.999], [0.522, 9.928, 19.016], [0.519, 1.105, 19.016], [0.512, 6.99, 19.024], [5.494, 2.575, 19.569], [5.493, 8.444, 19.576], [3.377, 11.386, 19.552], [3.384, 5.521, 19.576], [-0.235, 2.576, 21.445], [-0.24, 8.471, 21.459], [2.739, 2.581, 21.44], [2.753, 8.456, 21.461], [1.276, 11.394, 21.461], [1.263, 5.514, 21.448], [6.126, 11.402, 21.469], [6.129, 5.527, 21.462], [5.484, 2.548, 23.292], [5.497, 8.455, 23.337], [3.403, 11.418, 23.321], [3.394, 5.537, 23.283], [0.508, 1.111, 23.904], [0.503, 6.998, 23.894], [0.492, 4.052, 23.887], [0.524, 9.916, 23.92], [5.944, 11.362, 24.453], [5.922, 5.537, 24.437], [2.942, 2.606, 24.385], [2.954, 8.454, 24.44]]}}], "notes_on_the_results": {"notes": ["in all of its cells the two crystals have mixed, so the interface isn't abrupt: the barrier there is that of the mixed layer found, and not of the contact's own crystal and face, and the interface energy includes the heat of that reaction, as far as this thin cell and short search let it go", "the search could add or remove atoms at the chemical potentials given, as if from a reservoir, and the interface energy includes what that gained; had the two crystals been their only source, with pure elements left over, the same cells would give 0.85 J/m², or less if those elements reacted in turn"]}, "run_times": ["structure search with the learned potential PET-MAD, 2 runs (158 to 178 atoms): 669 to 869 s each on 16 vCPUs (AMD EPYC).", "r²SCAN relaxation in our DFT code, 2 runs (158 to 178 atoms): 1,335 to 1,569 s each on 16 vCPUs (Intel Xeon).", "r²SCAN single point in our DFT code (158 atoms): 5,339 s on 16 vCPUs (Intel Xeon).", "r²SCAN single point in our DFT code (178 atoms): 130 s on 60 vCPUs (AMD EPYC)."]}